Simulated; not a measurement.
{"series": "Ions by the loss of I from CrIₙ, in the gas", "what_changes": "the number of I ligands, n", "about": "These values are gathered from the members' own records, and the series may have further members that aren't given here. A pair of members is compared in the methods that have both. The methods disagree on it if two put it in opposite orders, each by more than any stated margin, and it's otherwise too close to tell if one is within that margin. Signs are counted likewise. A percentage is null where the mean size is within the margin. Agreement between methods doesn't show that they're right.", "quantities": [{"quantity": "the threshold at 0 K of dissociative attachment, with the electron on what is lost, in eV", "methods_and_checks": ["A threshold is the least energy that an electron has to bring for the parts at rest, with no barrier or resonance calculated, and a negative one means that the step gives out energy. Single points in PySCF, in a triple-zeta basis with diffuse functions (quadruple zeta for CCSD(T)), on ωB97X-D3(BJ) structures, with a shared spin–orbit shift and, unless the value is vertical, zero-point energy. A member may never have been made. Each ion has the lowest form that any start reached. Other isomers weren't searched for, and may lie lower. Thresholds of attachment aren't checked against measurements."], "members": [{"member": "e⁻ + CrI → Cr + I⁻", "ωB97M-V": -0.28, "PBE0-D3(BJ)": -0.37, "r²SCAN-D4": -0.41, "B2GP-PLYP-D3(BJ)": -0.19, "CCSD(T)": -0.29}, {"member": "e⁻ + CrI2 → CrI + I⁻", "ωB97M-V": -0.6, "PBE0-D3(BJ)": -0.53, "r²SCAN-D4": -0.46, "B2GP-PLYP-D3(BJ)": -0.54, "CCSD(T)": -0.44}, {"member": "e⁻ + CrI3 → CrI2 + I⁻", "note": "CCSD(T) is unsure, since its triples move it by 0.61 eV for this value. In the reference determinant of B2GP-PLYP-D3(BJ), CrI3 is a mixture of spins (⟨S²⟩ is 4.07, against 3.75 for a pure quartet), which makes B2GP-PLYP-D3(BJ) less sure.", "ωB97M-V": -1.65, "PBE0-D3(BJ)": -1.35, "r²SCAN-D4": -1.1, "B2GP-PLYP-D3(BJ)": -1.13, "CCSD(T)": -1.38}], "agreement": {"margin": 0.05, "all methods": {"on_each_member's_sign": {"agree": 3, "disagree": 0}, "on_each_pair's_order": {"agree": 2, "disagree": 0, "too_close_to_tell": 1}}, "PBE0-D3(BJ) against ωB97M-V": {"on_each_member's_sign": {"agree": 3, "disagree": 0}, "on_each_pair's_order": {"agree": 3, "disagree": 0}, "mean_difference": 0.0933, "mean_absolute_difference_as_percent_of_the_mean_size": 18.2, "mean_absolute_difference_in_changes_between_members_as_percent_of_their_mean_size": 28.5}, "r²SCAN-D4 against ωB97M-V": {"on_each_member's_sign": {"agree": 3, "disagree": 0}, "on_each_pair's_order": {"agree": 2, "disagree": 0, "too_close_to_tell": 1}, "mean_difference": 0.187, "mean_absolute_difference_as_percent_of_the_mean_size": 32.4, "mean_absolute_difference_in_changes_between_members_as_percent_of_their_mean_size": 49.6}, "B2GP-PLYP-D3(BJ) against ωB97M-V": {"on_each_member's_sign": {"agree": 3, "disagree": 0}, "on_each_pair's_order": {"agree": 3, "disagree": 0}, "mean_difference": 0.223, "mean_absolute_difference_as_percent_of_the_mean_size": 26.5, "mean_absolute_difference_in_changes_between_members_as_percent_of_their_mean_size": 33.6}, "CCSD(T) against ωB97M-V": {"on_each_member's_sign": {"agree": 3, "disagree": 0}, "on_each_pair's_order": {"agree": 3, "disagree": 0}, "mean_difference": 0.14, "mean_absolute_difference_as_percent_of_the_mean_size": 17.4, "mean_absolute_difference_in_changes_between_members_as_percent_of_their_mean_size": 20.4}}}, {"quantity": "the threshold at 0 K of dissociative ionisation, in eV", "methods_and_checks": ["A threshold is the least energy that an electron has to bring for the parts at rest, with no barrier or resonance calculated, and a negative one means that the step gives out energy. Single points in PySCF, in a triple-zeta basis with diffuse functions (quadruple zeta for CCSD(T)), on ωB97X-D3(BJ) structures, with a shared spin–orbit shift and, unless the value is vertical, zero-point energy. A member may never have been made. Each ion has the lowest form that any start reached. Other isomers weren't searched for, and may lie lower. The check that follows covers only the members that are marked as within it. On 16 measured thresholds of dissociative ionisation (of halomethanes, three hydrides and three carbonyls), ωB97M-V is off by a mean of 0.25 eV (2.1%), which passes the limit of 3% that was set beforehand, as do its trends."], "members": [{"member": "e⁻ + CrI → Cr⁺ + I + 2 e⁻", "note": "The spin–orbit shift, which is only rough for a transition metal's ions, is 0.28 eV for this value.", "ωB97M-V": 9.41, "PBE0-D3(BJ)": 9.67, "r²SCAN-D4": 9.96, "B2GP-PLYP-D3(BJ)": 9.49, "CCSD(T)": 9.43}, {"member": "e⁻ + CrI2 → CrI⁺ + I + 2 e⁻", "note": "The spin–orbit shift, which is only rough for a transition metal's ions, is 0.43 eV for this value.", "ωB97M-V": 10.29, "PBE0-D3(BJ)": 10.37, "r²SCAN-D4": 10.43, "B2GP-PLYP-D3(BJ)": 10.41, "CCSD(T)": 10.41}, {"member": "e⁻ + CrI3 → CrI2⁺ (rearranged) + I + 2 e⁻", "note": "CrI2⁺ has 1 new I–I contact at a bonding distance (3.01 Å). So this value isn't comparable with an intact ion's. ωB97M-V is 0.40 eV from CCSD(T) for this value, so the main value is unsure. CCSD(T) is unsure, since its triples move it by 0.63 eV for this value. Its own record has more doubts.", "ωB97M-V": 10.22, "PBE0-D3(BJ)": 10.45, "r²SCAN-D4": 10.8, "B2GP-PLYP-D3(BJ)": 10.69, "CCSD(T)": 10.62}], "agreement": {"margin": 0.05, "all methods": {"on_each_member's_sign": {"agree": 3, "disagree": 0}, "on_each_pair's_order": {"agree": 2, "disagree": 1}}, "PBE0-D3(BJ) against ωB97M-V": {"on_each_member's_sign": {"agree": 3, "disagree": 0}, "on_each_pair's_order": {"agree": 2, "disagree": 1}, "mean_difference": 0.19, "mean_absolute_difference_as_percent_of_the_mean_size": 1.9, "mean_absolute_difference_in_changes_between_members_as_percent_of_their_mean_size": 20.5}, "r²SCAN-D4 against ωB97M-V": {"on_each_member's_sign": {"agree": 3, "disagree": 0}, "on_each_pair's_order": {"agree": 2, "disagree": 1}, "mean_difference": 0.423, "mean_absolute_difference_as_percent_of_the_mean_size": 4.2, "mean_absolute_difference_in_changes_between_members_as_percent_of_their_mean_size": 50.0}, "B2GP-PLYP-D3(BJ) against ωB97M-V": {"on_each_member's_sign": {"agree": 3, "disagree": 0}, "on_each_pair's_order": {"agree": 2, "disagree": 1}, "mean_difference": 0.223, "mean_absolute_difference_as_percent_of_the_mean_size": 2.2, "mean_absolute_difference_in_changes_between_members_as_percent_of_their_mean_size": 44.3}, "CCSD(T) against ωB97M-V": {"on_each_member's_sign": {"agree": 3, "disagree": 0}, "on_each_pair's_order": {"agree": 2, "disagree": 1}, "mean_difference": 0.18, "mean_absolute_difference_as_percent_of_the_mean_size": 1.8, "mean_absolute_difference_in_changes_between_members_as_percent_of_their_mean_size": 43.2}}}, {"quantity": "the threshold at 0 K of dissociative attachment, with the electron on what remains, in eV", "methods_and_checks": ["A threshold is the least energy that an electron has to bring for the parts at rest, with no barrier or resonance calculated, and a negative one means that the step gives out energy. Single points in PySCF, in a triple-zeta basis with diffuse functions (quadruple zeta for CCSD(T)), on ωB97X-D3(BJ) structures, with a shared spin–orbit shift and, unless the value is vertical, zero-point energy. A member may never have been made. Each ion has the lowest form that any start reached. Other isomers weren't searched for, and may lie lower. Thresholds of attachment aren't checked against measurements."], "members": [{"member": "e⁻ + CrI → Cr⁻ + I", "note": "The spin–orbit shift, which is only rough for a transition metal's ions, is 0.28 eV for this value.", "ωB97M-V": 2.08, "PBE0-D3(BJ)": 2.28, "r²SCAN-D4": 2.27, "B2GP-PLYP-D3(BJ)": 2.25, "CCSD(T)": 2.02}, {"member": "e⁻ + CrI2 → CrI⁻ + I", "note": "The quintet of CrI⁻ lies too close to its septet to be sure of its spin.", "ωB97M-V": 1.05, "PBE0-D3(BJ)": 1.07, "r²SCAN-D4": 1.09, "B2GP-PLYP-D3(BJ)": 1.1, "CCSD(T)": 1.13}, {"member": "e⁻ + CrI3 → CrI2⁻ + I", "note": "ωB97M-V is 0.36 eV from CCSD(T) for this value, so the main value is unsure. CCSD(T) is unsure, since its triples move it by 0.70 eV for this value. Its own record has more doubts.", "ωB97M-V": -1.76, "PBE0-D3(BJ)": -1.37, "r²SCAN-D4": -1.0, "B2GP-PLYP-D3(BJ)": -1.26, "CCSD(T)": -1.4}], "agreement": {"margin": 0.05, "all methods": {"on_each_member's_sign": {"agree": 3, "disagree": 0}, "on_each_pair's_order": {"agree": 3, "disagree": 0}}, "PBE0-D3(BJ) against ωB97M-V": {"on_each_member's_sign": {"agree": 3, "disagree": 0}, "on_each_pair's_order": {"agree": 3, "disagree": 0}, "mean_difference": 0.203, "mean_absolute_difference_as_percent_of_the_mean_size": 12.5, "mean_absolute_difference_in_changes_between_members_as_percent_of_their_mean_size": 9.6}, "r²SCAN-D4 against ωB97M-V": {"on_each_member's_sign": {"agree": 3, "disagree": 0}, "on_each_pair's_order": {"agree": 3, "disagree": 0}, "mean_difference": 0.33, "mean_absolute_difference_as_percent_of_the_mean_size": 20.2, "mean_absolute_difference_in_changes_between_members_as_percent_of_their_mean_size": 18.8}, "B2GP-PLYP-D3(BJ) against ωB97M-V": {"on_each_member's_sign": {"agree": 3, "disagree": 0}, "on_each_pair's_order": {"agree": 3, "disagree": 0}, "mean_difference": 0.24, "mean_absolute_difference_as_percent_of_the_mean_size": 14.7, "mean_absolute_difference_in_changes_between_members_as_percent_of_their_mean_size": 11.7}, "CCSD(T) against ωB97M-V": {"on_each_member's_sign": {"agree": 3, "disagree": 0}, "on_each_pair's_order": {"agree": 3, "disagree": 0}, "mean_difference": 0.127, "mean_absolute_difference_as_percent_of_the_mean_size": 10.2, "mean_absolute_difference_in_changes_between_members_as_percent_of_their_mean_size": 10.9}}}]}